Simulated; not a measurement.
{"formula": "Ti3Cu3C", "space_group": "Fd-3m", "property": "relaxed structure and formation energy", "method": {"name": "r²SCAN", "program": "dft", "known_error": "On alloys and other crystals with few anions or none in our tests, it missed measured formation enthalpies by 0.05 eV per atom and volumes by 1.5% on average. Its competing phases and elements may have used any of our builds. Put on one zero, their energies agreed within 0.13 meV per atom in nine of ten, but about one magnetic run in fifty ended in another state."}, "notes": ["A learned potential took the relaxation's first steps, and DFT finished it. No distortion of lower symmetry was looked for, except any that an order of spins or orbitals brings, so the crystal may be unstable against one.", "The hull is built from a list of measured and predicted phases of these elements, in the same method. Most of those were relaxed by a learned potential and then loosely by DFT, which in a few left the potential's cell as it was.", "In our tests the cohesive energies of 22 transition metals missed by 0.4 eV per atom on average, and a compound carries its elements' errors in proportion.", "The states at the Fermi level are averaged over about 0.1 eV.", "A label such as Cu1 counts that element's sites, in the structure's order.", "The formation energy is relative to ω-Ti (lower in r²SCAN than its usual form), fcc Cu and graphite.", "Our list of phases has no other structure of this formula, so none was compared."], "structure": {"origin_choice": 2, "cell": {"a": 11.239}, "sites": [["Ti", "48f", 0.4336, 0.125, 0.125], ["Cu", "16c", 0, 0, 0], ["Cu", "32e", 0.2078, 0.2078, 0.2078], ["C", "16d", 0.5, 0.5, 0.5]], "relaxed_in": "r²SCAN", "before_relaxation": {"source": "a calculated one from the Alexandria database", "space_group": "Fd-3m", "origin_choice": 2, "cell": {"a": 11.308}, "sites": [["Ti", "48f", 0.4348, 0.125, 0.125], ["Cu", "16c", 0, 0, 0], ["Cu", "32e", 0.2085, 0.2085, 0.2085], ["C", "16d", 0.5, 0.5, 0.5]]}}, "values": {"formation_energy_eV_per_atom": -0.392, "energy_above_hull_meV_per_atom": 14, "cohesive_energy_eV_per_atom": 5.16, "band_gap_eV": 0.0, "states_at_fermi_level_per_eV_per_atom": 0.76, "unenhanced_sommerfeld_coefficient_mJ_per_K2_per_mol_of_atoms": 1.79, "density_g_per_cm3": 6.48, "volume_Å3_per_atom": 12.68, "magnetic_order": "none", "dimensions_of_bonding": 3, "is_polar": false, "nearest_neighbours_Å": {"Ti–C": 2.12, "Cu–Cu": 2.43}, "neighbours": {"Ti": "2 C at 2.12 Å (139° apart), 6 Cu (2 at 2.67 and 4 at 2.86 Å) and 8 Ti (4 at 2.96 and 4 at 3.04 Å)", "Cu1": "6 Cu at 2.43 Å and 6 Ti at 2.86 Å [icosahedron]", "Cu2": "6 Cu (3 at 2.43 and 3 at 2.63 Å) and 6 Ti (3 at 2.67 and 3 at 2.86 Å) [icosahedron]", "C": "6 Ti at 2.12 Å [CTi₆ octahedron]"}, "lowest_mixture_of_other_formulas": [{"formula": "TiCu2", "space_group": "Cmcm", "share_of_atoms": 0.643, "formation_energy_eV_per_atom": -0.129, "structure_is_from": "the Materials Project"}, {"formula": "Ti3C2", "space_group": "Fddd", "share_of_atoms": 0.357, "formation_energy_eV_per_atom": -0.903, "structure_is_from": "Alexandria"}], "energy_above_that_mixture_meV_per_atom": 14}, "notes_on_the_results": {"notes": ["No lower state came from starting with parallel or opposed spins."]}, "run_times": {"relaxation_and_ground_state": ["The learned potential PET-MAD, first guess at the structure, which DFT may not use (28 atoms): 14 s on 4 vCPUs (AMD EPYC).", "r²SCAN single point, 3 runs (28 atoms): from 17 s (5×5×5 k-mesh, light settings) to 30 s (3×3×3 k-mesh, spin-polarised) on 4 vCPUs (Intel Xeon), summing to 66 s.", "r²SCAN single point, 10 runs: from 12 s (28 atoms, 5×5×5 k-mesh, spin-polarised, light settings) to 2.5 min (56 atoms, 64 k-points, spin-polarised, light settings) on 16 vCPUs (Intel Xeon), summing to 6.6 min.", "r²SCAN relaxation (28 atoms, 5×5×5 k-mesh, 6 steps): 17 s on 16 vCPUs (Intel Xeon).", "r²SCAN single point with band energies (28 atoms, 5×5×5 k-mesh, bands at 47 k-points): 22 s on 16 vCPUs (Intel Xeon).", "Together these used 2.0 vCPU-hours."]}}